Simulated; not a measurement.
{"formula": "Ca3Ag2F8", "space_group": "P2/m", "property": "infrared spectrum", "method": {"name": "r²SCAN, from the harmonic vibrations at Γ and the Born charges", "program": "dft", "known_error": "In our tests of r²SCAN on 200 measured infrared and Raman lines of 41 crystals, half of the frequencies were within 1.6% and nine in ten within 7%, soft ones worst, but no intensity was compared with a measurement."}, "notes": ["By symmetry, the optical modes are 12Ag + 6Bg, seen in Raman spectra alone; and 6Au + 12Bu, seen in infrared spectra alone.", "Only a few kinds of bond are examined in naming a mode's motion, so it may also stretch others.", "The lines are at their harmonic, transverse frequencies. Stability away from Γ wasn't calculated. Intensities are areas, averaged over directions and for a mole of the formula as it's written. A relative one has the largest as 100, and is null where symmetry forbids the line. Brackets give the direction of the field that is absorbed. Only the main shares of the kinetic energy are given.", "The remaining notes are on the crystal's structure and ground state.", "r²SCAN puts Cu's and Ag's filled d levels too high, so such a compound's gap is typically 1 to 2 eV too narrow, and can close."], "caution": "The crystal's structure or ground state is in some doubt; see the notes after the results.", "structure": {"cell": {"a": 6.743, "b": 3.617, "c": 11.989, "beta": 126.42}, "sites": [["Ag", "2m", 0.2427, 0, 0.6221], ["Ca", "1a", 0, 0, 0], ["Ca", "2n", 0.2108, 0.5, 0.3151], ["F", "2m", 0.0171, 0, 0.3229], ["F", "2m", 0.313, 0, 0.2316], ["F", "2n", 0.0833, 0.5, 0.9201], ["F", "2n", 0.3637, 0.5, 0.5464]], "relaxed_in": "r²SCAN", "starting_structure": "a calculated one from the Alexandria database"}, "values": {"infrared_active_lines": 18, "strongest_line_cm-1": 329, "its_intensity_km_per_mol": 740, "total_intensity_km_per_mol": 2998, "highest_polar_longitudinal_frequency_cm-1": 454, "lines": [{"frequency_cm-1": 34, "symmetry": "Bg", "relative_intensity": null, "raman_active": true, "kinetic_energy": "Ag 96%"}, {"frequency_cm-1": 49, "symmetry": "Bu (⊥ b)", "relative_intensity": 2, "raman_active": false, "kinetic_energy": "F 35%, Ca 34%, Ag 32%"}, {"frequency_cm-1": 56, "symmetry": "Au (∥ b)", "relative_intensity": 2, "raman_active": false, "kinetic_energy": "Ag 53%, Ca 24%, F 23%"}, {"frequency_cm-1": 64, "symmetry": "Ag", "relative_intensity": null, "raman_active": true, "kinetic_energy": "Ag 71%, F 18%"}, {"frequency_cm-1": 80, "symmetry": "Bu (⊥ b)", "relative_intensity": 2, "raman_active": false, "kinetic_energy": "Ca 34%, F 34%, Ag 32%"}, {"frequency_cm-1": 94, "symmetry": "Ag", "relative_intensity": null, "raman_active": true, "kinetic_energy": "Ag 84%"}, {"frequency_cm-1": 101, "symmetry": "Bg", "relative_intensity": null, "raman_active": true, "kinetic_energy": "Ca 57%, F 43%"}, {"frequency_cm-1": 130, "symmetry": "Au (∥ b)", "relative_intensity": 0, "raman_active": false, "kinetic_energy": "Ca 57%, F 42%"}, {"frequency_cm-1": 131, "symmetry": "Ag", "relative_intensity": null, "raman_active": true, "kinetic_energy": "F 91%"}, {"frequency_cm-1": 147, "symmetry": "Bu (⊥ b)", "relative_intensity": 6, "raman_active": false, "kinetic_energy": "F 70%, Ca 20%"}, {"frequency_cm-1": 173, "symmetry": "Bg", "relative_intensity": null, "raman_active": true, "kinetic_energy": "F 94%", "motion": "stretches Ag–F"}, {"frequency_cm-1": 187, "symmetry": "Ag", "relative_intensity": null, "raman_active": true, "kinetic_energy": "F 50%, Ag 34%, Ca 16%"}, {"frequency_cm-1": 194, "symmetry": "Ag", "relative_intensity": null, "raman_active": true, "kinetic_energy": "F 63%, Ca 36%"}, {"frequency_cm-1": 198, "symmetry": "Bu (⊥ b)", "relative_intensity": 8, "raman_active": false, "kinetic_energy": "F 45%, Ca 32%, Ag 23%"}, {"frequency_cm-1": 209, "symmetry": "Au (∥ b)", "relative_intensity": 40, "raman_active": false, "kinetic_energy": "F 85%", "motion": "stretches Ag–F"}, {"frequency_cm-1": 210, "symmetry": "Bu (⊥ b)", "relative_intensity": 0, "raman_active": false, "kinetic_energy": "F 96%"}, {"frequency_cm-1": 238, "symmetry": "Bu (⊥ b)", "relative_intensity": 6, "raman_active": false, "kinetic_energy": "F 55%, Ca 35%"}, {"frequency_cm-1": 238, "symmetry": "Bg", "relative_intensity": null, "raman_active": true, "kinetic_energy": "F 96%", "motion": "stretches Ca–F"}, {"frequency_cm-1": 242, "symmetry": "Au (∥ b)", "relative_intensity": 8, "raman_active": false, "kinetic_energy": "F 94%", "motion": "stretches Ca–F"}, {"frequency_cm-1": 247, "symmetry": "Ag", "relative_intensity": null, "raman_active": true, "kinetic_energy": "F 79%, Ca 20%", "motion": "stretches Ca–F"}, {"frequency_cm-1": 282, "symmetry": "Ag", "relative_intensity": null, "raman_active": true, "kinetic_energy": "F 71%, Ca 29%", "motion": "stretches Ca–F"}, {"frequency_cm-1": 284, "symmetry": "Bg", "relative_intensity": null, "raman_active": true, "kinetic_energy": "F 99%", "motion": "stretches Ca–F"}, {"frequency_cm-1": 287, "symmetry": "Bu (⊥ b)", "relative_intensity": 36, "raman_active": false, "kinetic_energy": "F 62%, Ca 37%", "motion": "stretches Ca–F"}, {"frequency_cm-1": 297, "symmetry": "Bu (⊥ b)", "relative_intensity": 34, "raman_active": false, "kinetic_energy": "F 72%, Ca 27%", "motion": "stretches Ca–F"}, {"frequency_cm-1": 306, "symmetry": "Bu (⊥ b)", "relative_intensity": 56, "raman_active": false, "kinetic_energy": "F 64%, Ca 35%", "motion": "stretches Ca–F"}, {"frequency_cm-1": 307, "symmetry": "Ag", "relative_intensity": null, "raman_active": true, "kinetic_energy": "F 67%, Ca 30%"}, {"frequency_cm-1": 313, "symmetry": "Au (∥ b)", "relative_intensity": 78, "raman_active": false, "kinetic_energy": "F 63%, Ca 37%", "motion": "stretches Ca–F"}, {"frequency_cm-1": 313, "symmetry": "Bg", "relative_intensity": null, "raman_active": true, "kinetic_energy": "F 64%, Ca 36%", "motion": "stretches Ca–F"}, {"frequency_cm-1": 314, "symmetry": "Ag", "relative_intensity": null, "raman_active": true, "kinetic_energy": "F 93%", "motion": "stretches Ca–F"}, {"frequency_cm-1": 325, "symmetry": "Au (∥ b)", "relative_intensity": 11, "raman_active": false, "kinetic_energy": "F 62%, Ca 38%", "motion": "stretches Ca–F"}, {"frequency_cm-1": 329, "symmetry": "Bu (⊥ b)", "relative_intensity": 100, "raman_active": false, "kinetic_energy": "F 55%, Ca 45%", "motion": "stretches Ca–F"}, {"frequency_cm-1": 330, "symmetry": "Ag", "relative_intensity": null, "raman_active": true, "kinetic_energy": "F 91%", "motion": "stretches Ag–F and Ca–F"}, {"frequency_cm-1": 359, "symmetry": "Bu (⊥ b)", "relative_intensity": 9, "raman_active": false, "kinetic_energy": "F 83%, Ca 17%", "motion": "stretches Ca–F and Ag–F"}, {"frequency_cm-1": 396, "symmetry": "Ag", "relative_intensity": null, "raman_active": true, "kinetic_energy": "F 80%, Ca 19%", "motion": "stretches Ca–F"}, {"frequency_cm-1": 408, "symmetry": "Ag", "relative_intensity": null, "raman_active": true, "kinetic_energy": "F 88%", "motion": "stretches Ca–F and Ag–F"}, {"frequency_cm-1": 411, "symmetry": "Bu (⊥ b)", "relative_intensity": 6, "raman_active": false, "kinetic_energy": "F 66%, Ca 32%", "motion": "stretches Ca–F"}]}, "ground_state": {"method": "r²SCAN", "program": "dft", "energy_above_hull_meV_per_atom": 106, "magnetic_order": "none"}, "notes_on_the_results": {"notes": ["The Born charges, as means over directions and each element's atoms, are 1.16 for Ag, 2.31 for Ca and −1.15 for F. A line's dipole needn't follow from the mean Born charges, since their principal values run from 0.79 to 1.58 for Ag, from 1.58 to 2.92 for Ca and from −1.54 to −0.64 for F.", "The remaining notes are on the crystal's structure and ground state.", "The crystal's relaxation moved far from the starting structure."]}, "run_times": {"this_property": ["r²SCAN DFPT Γ-point phonons, permittivity and Born charges with their ground state (13 atoms, 60 k-points, further k-points of its own for the field's response): 65 s on 16 vCPUs (Intel Xeon)."]}}